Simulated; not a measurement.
{"formula": "MgNiCrO(PO4)2", "space_group": "Pnma", "property": "relaxed structure and formation energy", "method": {"name": "r²SCAN+U (U = 2.4 eV on Ni and 1 eV on Cr)", "program": "dft", "known_error": "On oxides and halides with a U in our tests, it missed measured formation enthalpies by 0.03 eV per atom and volumes by 1% on average. Its competing phases and elements may have used any of our builds. Put on one zero, their energies agreed within 0.13 meV per atom in nine of ten, but about one magnetic run in fifty ended in another state."}, "notes": ["A learned potential took the relaxation's first steps, and DFT finished it. No distortion of lower symmetry was looked for, except any that an order of spins or orbitals brings, so the crystal may be unstable against one.", "The hull is built from a list of measured and predicted phases of these elements, in the same method. Most of those were relaxed by a learned potential and then loosely by DFT, which in a few left the potential's cell as it was.", "The energies of the metals with a U, and of O₂, F₂ and Cl₂, each have a shift that is fitted to measured formation enthalpies.", "A label such as P1 counts that element's sites, in the structure's order.", "The formation energy is relative to hcp Mg, Ni's fitted energy, Cr's fitted energy, black P (measured enthalpies usually start from red P or else from white P, which lies higher) and O₂'s fitted energy.", "In our tests on oxides, the gap in r²SCAN with a U missed measured ones by 0.5 eV on average, and was about as often too wide as too narrow.", "r²SCAN+U can choose the wrong magnetic order, or give one to a crystal that really has none."], "caution": "Some of these results are doubtful; see the notes after them.", "structure": {"cell": {"a": 13.877, "b": 6.205, "c": 7.295}, "sites": [["Mg", "4c", 0.2249, 0.25, 0.0771], ["Ni", "4a", 0, 0, 0], ["Cr", "4c", 0.1172, 0.25, 0.6466], ["P", "4c", 0.3045, 0.25, 0.6159], ["P", "4c", 0.4321, 0.25, 0.1473], ["O", "4c", 0.0132, 0.25, 0.4907], ["O", "4c", 0.0542, 0.25, 0.8492], ["O", "4c", 0.2272, 0.25, 0.4636], ["O", "4c", 0.2399, 0.25, 0.7932], ["O", "4c", 0.4762, 0.25, 0.3373], ["O", "8d", 0.1383, 0.5612, 0.6232], ["O", "8d", 0.1385, 0.5376, 0.1106]], "relaxed_in": "r²SCAN+U (U = 2.4 eV on Ni and 1 eV on Cr)", "before_relaxation": {"source": "a calculated one from the Materials Project", "space_group": "Pnma", "cell": {"a": 14.053, "b": 6.274, "c": 7.427}, "sites": [["Mg", "4c", 0.2244, 0.25, 0.0716], ["Ni", "4a", 0, 0, 0], ["Cr", "4c", 0.117, 0.25, 0.6433], ["P", "4c", 0.3041, 0.25, 0.6155], ["P", "4c", 0.432, 0.25, 0.1462], ["O", "4c", 0.0112, 0.25, 0.4936], ["O", "4c", 0.056, 0.25, 0.8519], ["O", "4c", 0.2264, 0.25, 0.4683], ["O", "4c", 0.2399, 0.25, 0.7912], ["O", "4c", 0.4772, 0.25, 0.3359], ["O", "8d", 0.1383, 0.5623, 0.6244], ["O", "8d", 0.139, 0.5384, 0.1108]]}}, "values": {"formation_energy_eV_per_atom": -2.346, "energy_above_hull_meV_per_atom": 52, "band_gap_eV": 0.95, "gap_is_direct": true, "least_direct_gap_eV": 0.95, "density_g_per_cm3": 3.61, "volume_Å3_per_atom": 11.22, "magnetic_order": "ferrimagnetic", "kind_of_order_is_decided_in_this_method": true, "net_moment_μB_per_formula_unit": 0.0, "dimensions_of_bonding": 3, "is_polar": false, "nearest_neighbours_Å": {"P–O": 1.51, "Cr–O": 1.72, "Ni–O": 1.98, "Mg–O": 2.08}, "neighbours": {"Mg": "7 O (5 at 2.08 to 2.26 and 2 at 2.82 to 2.89 Å) [2 more O at 3.28 Å]", "Ni": "6 O (2 at 1.98, 2 at 2.04 and 2 at 2.10 Å) [NiO₆ octahedron, angles 78 to 102°]", "Cr": "6 O at 1.72 to 2.03 Å [CrO₆ octahedron, uneven bonds, angles 73 to 101°]", "P1 and P2": "4 O at 1.51 to 1.57 Å", "O1": "1 P at 1.51 Å and 1 Cr at 1.84 Å (P–O–Cr 176°)", "O2": "1 Cr at 1.72 Å and 2 Ni at 2.04 Å", "O3": "1 P at 1.54 Å, 1 Cr at 2.03 Å (P–O–Cr 93°) and 1 Mg at 2.82 Å", "O4 and O6": "1 P at 1.54 to 1.57 Å, 1 Cr at 1.96 to 2.01 Å and 1 Mg at 2.08 to 2.26 Å", "O5": "1 P at 1.52 Å and 2 Ni at 1.98 Å", "O7": "1 P at 1.54 Å, 1 Ni at 2.10 Å and 1 Mg at 2.16 Å"}, "shortest_distances_of_other_pairs_Å": {"Mg–P": 2.92, "Ni–Ni": 3.1, "Ni–Cr": 3.42, "Mg–Cr": 3.48, "Mg–Ni": 3.53}, "lowest_mixture_of_other_formulas": [{"formula": "Mg3Cr4(PO4)6", "space_group": "P-1", "share_of_atoms": 0.294, "formation_energy_eV_per_atom": -2.644, "structure_is_from": "OQMD"}, {"formula": "Mg2P2O7", "space_group": "P2_1/c", "share_of_atoms": 0.262, "formation_energy_eV_per_atom": -2.866, "structure_is_from": "the Materials Project"}, {"formula": "Ni3(PO4)2", "space_group": "P2_1/c", "share_of_atoms": 0.206, "formation_energy_eV_per_atom": -1.996, "structure_is_from": "the Materials Project"}, {"formula": "NiCrO4", "space_group": "Cmcm", "share_of_atoms": 0.143, "formation_energy_eV_per_atom": -1.564, "structure_is_from": "the Materials Project"}, {"formula": "CrPO4", "space_group": "Imma", "share_of_atoms": 0.095, "formation_energy_eV_per_atom": -2.47, "structure_is_from": "the Materials Project"}], "energy_above_that_mixture_meV_per_atom": 52}, "notes_on_the_results": {"notes": ["Through its 7 O, Mg shares edges with 2 Ni, 1 Cr and 1 P, and corners with 3 Cr and 4 P. Through its 6 O, Ni shares edges with 2 Mg and 2 Ni, and corners with 2 Cr and 4 P. Through its 6 O, Cr shares edges with 1 Mg and 1 P, and corners with 3 Mg, 2 Ni and 3 P. Through its 4 O, P1 shares an edge with 1 Cr, and corners with 4 Mg and 2 Ni. Through its 4 O, P2 shares an edge with 1 Mg, and corners with 2 Ni and 3 Cr.", "No other structure of this formula was found to lie lower.", "Occupations of the d shells' natural orbitals, out of 1 for each spin, with U = 1 eV on Cr and 2.4 eV on Ni: Ni, majority 1.00 × 3, 0.99 × 2 and minority 1.00, 0.99, 0.97, 0.16, 0.13; Cr, majority 0.98, 0.97, 0.46, 0.40, 0.30 and minority 0.33, 0.26, 0.20, 0.16, 0.12.", "The electrons with a U may settle in several states, and this is the lowest that a search found in this cell.", "The band gap is direct, at Γ. Both edges of the gap belong to the spin of the negative moments."]}, "run_times": {"relaxation_and_ground_state": ["The learned potential PET-OMat, first guess at the structure, which DFT may not use (56 atoms): 12 s on 4 vCPUs (AMD EPYC).", "r²SCAN+U single point, 7 runs (56 atoms, spin-polarised): from 23 s (8 k-points, light settings) to 3.0 min (64 k-points) on 4 vCPUs, summing to 9.1 min.", "r²SCAN+U single point, 42 runs: from 16 s (56 atoms, 36 k-points, light settings) to 2.6 min (56 atoms, 48 k-points, spin-polarised, light settings) on 16 vCPUs, summing to 42 min.", "r²SCAN+U search for the lowest filling of the orbitals, 2 runs (56 atoms, 4 k-points, spin-polarised, light settings): 43 s to 7.4 min each on 4 vCPUs.", "r²SCAN+U relaxation, 3 runs (spin-polarised): from 2.2 min (112 atoms, 16 k-points, 2 steps) to 4.4 min (112 atoms, 8 k-points, 8 steps) on 16 vCPUs (Intel Xeon), summing to 9.3 min.", "r²SCAN+U relaxation (56 atoms, 36 k-points, spin-polarised, 9 steps): 8 s on one H100 GPU.", "r²SCAN+U single point with band energies (56 atoms, 64 k-points, bands at 73 k-points, spin-polarised): 6 s on one H100 GPU.", "r²SCAN+U single point with band energies (56 atoms, 64 k-points, bands at 4 k-points, spin-polarised): 70 s on 4 vCPUs (AMD EPYC 9R45).", "Together these used 15 vCPU-hours and 15 s of an H100."]}}